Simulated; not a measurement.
{"film": "amorphous SiO₂", "guest": "Rb", "method": "Plane-wave PAW DFT in our DFT code, at Γ, in fixed periodic cells with one added atom of the guest. Many starts were proposed by a learned potential, and r²SCAN found every structure here, with a cutoff of 330 eV, coarse grids and a held total spin. Energies are single points at those structures, with a free spin and the program's search for lower electronic states, in r²SCAN, r²SCAN+rVV10 and PBEsol at 570 eV, and in HSE06 and DD-PBE0 at 510 eV. (The cutoffs are smooth, and the program's warnings quote their upper ends, 10% higher.) Another method may prefer another site, spin or path than r²SCAN's. DD-PBE0 is PBE0 with 1/ε∞ of exact exchange, here 0.47. A full shell with a wide gap was tested for a magnetic state only in r²SCAN. There is no spin–orbit coupling, and no thermal or zero-point term. A cell's highest filled and lowest empty Kohn–Sham levels are given where they lie at the guest, shifted for its images, which can put them outside the gap.", "cells": "The film is modelled by 6 periodic cells, with no surface, which were chosen from 12 for a low energy, a wide gap and few dangling bonds. First the learned potential PET-MAD-S 1.6 quenched them from the melt at a median rate of about 80 K/ps, with springs to keep hot anions from pairing. r²SCAN, in an earlier build of our DFT code, then aged each by keeping whichever of over 100 local disturbances lowered it, and r²SCAN+rVV10 relaxed it to zero stress. This record uses 4 of them.", "check_against_measurements": "We found no measured energy of solution or charge level to check these against. Ten ions' bonds in silica, two silicate glasses and As₂Se₃ were a mean of 3.7% from those in X-ray absorption, and mostly too long, which missed our mark of 3%. The measured ions have compensating charges nearby, which these lack, and six are in a glass of another composition.", "known_errors": "Cells scatter by a median 0.14 eV, and in 10 trials another seed's first search moved the stablest energy by a mean of 0.15 eV (each about 6% of a typical one), and at worst by 0.65 eV. In cells four times as large, 9 energies at charge +1 moved by a mean of 0.02 eV (about 1%), 16 at +2 by 0.10 eV (2%), and 10 at higher charges by 0.25 eV (5%), and at worst by 0.53 eV. About a tenth of charged sites have a potential that is centred away from the guest, and can be further off. VASP's r²SCAN, at the same structures, differed from 21 energies of solution by a mean of 0.04 eV (1.5%). A search twice as hard found a site over 0.1 eV lower for 16 of 81 charges, and ended that much higher for 3. Real films have rarer and deeper sites, and other defects, than a few small cells do, and their density may differ.", "film_alone": {"atoms_in_a_cell": {"O": 72, "Si": 36}, "density_g_per_cm3": 2.24, "r²SCAN_permittivity_at_Γ_as_a_median_of_three_cells": {"static": 3.82, "optical": 2.14}, "gap_at_Γ_eV": {"r²SCAN": 6.39, "r²SCAN+rVV10": 6.27, "PBEsol": 5.66, "HSE06": 7.5, "DD-PBE0": 10.58}}, "definitions": "An energy of solution is that of moving one atom from its own crystal (bcc Rb, relaxed in each semilocal method on a dense mesh), or from the vacuum, to the lowest site found in a cell. Any electrons go to or from the middle of that method's gap. A real contact sets another Fermi level, and each eV higher adds the charge × 1 eV, so a negative energy needn't mean that the metal dissolves. A charge is the whole cell's, and needn't be the guest's oxidation state. Its images are corrected by Kumagai and Oba's scheme. Charges from 0 to +1 were tried. A learned potential relaxed over 100 starts in a cell, in its voids and its bonds, and at each charge r²SCAN relaxed the lowest few and some others. The guest replaces no atom, so a slow reaction with the film could end lower. A charge has values only if r²SCAN leaves no loose electron, hole or spin in the film in at least half of the cells, though the film's own bonds may take up or give a pair of electrons. A level under 0 or over the gap lies in a band. Two of the film's atoms count as bonded up to 0.33 Å over their covalent radii's sum, unless both are Si, Ge, B or P and they share two or more N, O or C neighbours. A bond is listed as broken or made only if their distance also changes by over 0.5 Å, and a metal's contacts with metals, Si or Ge aren't listed.", "stablest_charge_at_mid-gap": {"r²SCAN": "+1", "r²SCAN+rVV10": "+1", "PBEsol": "+1", "HSE06": "+1", "DD-PBE0": "+1"}, "its_mean_energy_of_solution_eV": {"from_its_crystal": {"r²SCAN": -2.51, "r²SCAN+rVV10": -2.75, "PBEsol": -2.27}, "from_the_free_atom": {"r²SCAN": -3.25, "r²SCAN+rVV10": -3.58, "PBEsol": -3.1, "HSE06": -3.28, "DD-PBE0": -3.73}}, "references'_moments_μB": {"the_free_atom": 1.0}, "methods_agree_on": {"the_sign_from_its_crystal": true, "the_sign_from_the_free_atom": true}, "by_charge": {"+1": {"mean_from_its_crystal_eV": {"r²SCAN": -2.51, "r²SCAN+rVV10": -2.75, "PBEsol": -2.27}, "mean_from_the_free_atom_eV": {"r²SCAN": -3.25, "r²SCAN+rVV10": -3.58, "PBEsol": -3.1, "HSE06": -3.28, "DD-PBE0": -3.73}, "r²SCAN_lowest_sites": {"cell 1": {"from_its_crystal_eV": -2.53, "charge_correction_in_that_eV": 0.48, "film's_bonds_changed": "none", "neighbours_Å": "O 3.00, O 3.05, O 3.12, O 3.12, O 3.17, O 3.41, O 3.46", "guest's_Bader_charge_e": 0.93, "cell's_moment_μB": 0, "atoms_within_3.6_Å_of_the_guest_xyz": "O -2.12 -0.66 -2.02; O 2.94 0.37 0.71; O -2.44 -1.93 0.25; O -2.08 1.19 2.00; O 2.44 -2.02 -0.03; O 0.40 1.38 3.09; O -0.43 3.14 1.37; O 2.76 1.24 -1.75; Si -0.92 2.17 2.60"}, "cell 2": {"from_its_crystal_eV": -2.43, "charge_correction_in_that_eV": 0.47, "film's_bonds_changed": "none", "neighbours_Å": "O 2.83, O 2.91, O 2.95, O 3.02, O 3.10, O 3.23, O 3.27, O 3.36", "guest's_Bader_charge_e": 0.91, "cell's_moment_μB": 0, "atoms_within_3.6_Å_of_the_guest_xyz": "O -2.12 -1.77 0.63; O 1.24 2.46 -0.92; O 2.22 -0.16 1.94; O 1.66 -1.70 -1.85; O -2.85 1.02 -0.70; O -0.79 -1.79 -2.56; O -1.39 0.71 -2.88; O -2.22 0.25 2.51; O 1.80 -2.59 1.51; Si -2.27 1.78 -2.03; Si 2.97 -1.48 1.38"}, "cell 3": {"from_its_crystal_eV": -2.56, "charge_correction_in_that_eV": 0.47, "film's_bonds_changed": "none", "neighbours_Å": "O 3.03, O 3.04, O 3.09, O 3.16, O 3.19, O 3.20, O 3.22", "guest's_Bader_charge_e": 0.92, "cell's_moment_μB": 0, "atoms_within_3.6_Å_of_the_guest_xyz": "O 0.05 -2.29 -1.98; O 1.98 -2.26 0.43; O -1.34 2.77 0.24; O -2.22 -2.15 -0.67; O -1.53 0.69 -2.71; O -2.17 1.00 2.12; O -1.36 -1.41 2.56; O 3.47 -0.01 0.24"}, "cell 4": {"from_its_crystal_eV": -2.51, "charge_correction_in_that_eV": 0.47, "film's_bonds_changed": "none", "neighbours_Å": "O 2.92, O 2.97, O 3.09, O 3.15, O 3.18", "guest's_Bader_charge_e": 0.93, "cell's_moment_μB": 0, "atoms_within_3.6_Å_of_the_guest_xyz": "O -2.44 1.50 -0.55; O -1.45 1.93 1.74; O 2.12 -2.22 -0.38; O 2.15 1.43 1.82; O -0.70 -1.83 2.51; O -2.58 -0.33 -2.31; O -1.50 -3.18 0.28; O 2.79 -0.45 -2.11"}}}}, "charges_with_no_value": {"0": "In r²SCAN an electron lies in the film, away from the guest, in most or all of the cells."}, "run_times": ["the guest's starting places, by geometry alone, 4 runs: 11 to 14 s each on 4 vCPUs (AMD EPYC).", "relaxations with a learned potential, and not DFT, 16 runs (109 atoms): 5 to 41 s each on one shared H100.", "relaxations at each charge, in r²SCAN at the searches' cutoff, in our DFT code, 4 runs (109 atoms): 316 to 421 s each on 8 vCPUs (AMD EPYC).", "single points in r²SCAN, then r²SCAN+rVV10, then PBEsol, with the search for lower states, in our DFT code, 8 runs (108 to 109 atoms): 39 to 90 s each on 8 vCPUs (AMD EPYC).", "single points in HSE06, then DD-PBE0, with the search for lower states, in our DFT code, 8 runs (108 to 109 atoms): 13 to 14 s each on one H200.", "relaxations of the film with the guest taken out, in r²SCAN at the searches' cutoff, in our DFT code, 4 runs (108 atoms): 31 to 50 s each on 4 vCPUs (AMD EPYC).", "the free atom in r²SCAN, in our DFT code (1 atoms): 24 s on 8 vCPUs (AMD EPYC).", "the free atom in r²SCAN+rVV10, in our DFT code (1 atoms): 31 s on 8 vCPUs (AMD EPYC).", "the free atom in PBEsol, in our DFT code (1 atoms): 10 s on 8 vCPUs (AMD EPYC).", "the free atom in HSE06, in our DFT code (1 atoms): 27 s on 8 vCPUs (AMD EPYC).", "the free atom in DD-PBE0, in our DFT code (1 atoms): 44 s on 8 vCPUs (AMD EPYC).", "the guest's own crystal, relaxed in r²SCAN, in our DFT code (1 atoms): 12 s on 8 vCPUs (AMD EPYC).", "the guest's own crystal, relaxed in r²SCAN+rVV10, in our DFT code (1 atoms): 15 s on 8 vCPUs (AMD EPYC).", "the guest's own crystal, relaxed in PBEsol, in our DFT code (1 atoms): 9 s on 8 vCPUs (AMD EPYC)."]}